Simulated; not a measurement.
{"material": "amorphous SiO₂/largely crystalline HfO₂ with an oxide layer of 75% La and 25% Rb", "family": "dipole layers between amorphous silica and largely crystalline hafnia", "design": {"dopant": "Rb", "codopant": "La", "share": 75}, "added_cations_1e14_per_cm2": {"La": 5.44, "Rb": 1.81}, "method": "Learned potentials made this structure. NEP89 quenched the two films, and PET-MAD relaxed them, and then, with every mass set to 25 u, melted the middle of the stack at 5000 K, held it at 3200 K for 4.5 ps, cooled it to 1400 K in 9 ps and then to 100 K, and relaxed it. r²SCAN at 500 eV (PAW, Γ point, dipole correction) then relaxed it for up to 12 steps, towards 0.12 eV/Å. Atoms tagged 0 stayed where the potentials put them, and those tagged 2 moved as one body. The undoped stacks' and crystalline oxides' values were calculated beforehand in the DFT code, with the same PAW files. A threshold shift is the vacuum step of a blank, which is the same stack with a layer of HfO₂, less this stack's.", "check_against_measurements": "This method missed its check: for six elements, differences between mean shifts were 0.32 V off, where 0.25 was allowed and predicting no change gives 0.44. That supports a large change's direction, and not its size. The other quantities are unchecked. No measured shift was compared for Rb.", "limits": "There is no silicon channel, gate metal or fixed charge, and the layer was put at the interface by hand. The potentials have no explicit long-range electrostatics. PET-MAD's energies favour large dipoles more than r²SCAN's do, so it probably exaggerates differences between layers. The slab's free faces can set its gap. The melt's height is fixed by an assumed volume for each oxide, which the added thickness mostly repeats.", "note": "This is one small glass. Its step scatters from glass to glass by 0.6 to 1.2 V, depending on the layer, so only the mean of many is a prediction. A state's shares are as the DFT code divides it among the atoms, and another division would give other shares.", "zero_of_the_shifts": "The blank only adds HfO₂ to HfO₂, which should shift nothing, yet its vacuum step lies 0.26 ± 0.05 V from that of the stack with no layer, for an unknown cause. So the zero of these shifts is unsure by about that much, and those from the blank were mostly more negative than the measured ones.", "threshold_shift_of_all_cells_V": {"mean": -1.153, "standard_error": 0.085, "cells": 126, "mean_from_the_stack_with_no_layer": -0.885}, "r2SCAN": {"vacuum_step_hafnia_less_silica_eV": 0.116, "slab_gap_eV": 3.815, "highest_filled_state_shares": {"Si": 0.0, "O": 0.95, "Hf": 0.05, "La": 0.0, "Rb": 0.0}, "lowest_empty_state_shares": {"Si": 0.14, "O": 0.52, "Hf": 0.03, "La": 0.28, "Rb": 0.03}, "threshold_shift_V": -1.357, "largest_force_left_eV_per_angstrom": 0.082, "dopants": {"La": {"effective_coordination_number": 5.87, "oxygen_bond_angstrom": 2.46, "share_of_its_oxygens_on_Si": 0.61, "share_of_its_oxygens_on_Hf": 0.57}, "Rb": {"effective_coordination_number": 6.92, "oxygen_bond_angstrom": 2.908, "share_of_its_oxygens_on_Si": 0.64, "share_of_its_oxygens_on_Hf": 0.5}}, "Si_O_Si_bridges": 39, "oxygens_on_one_Si": 18, "O_O_bonds": 0}, "structure_from_the_learned_potentials": {"cell_angstrom": [10.5, 10.5, 29.0], "elements": "Si Si O O O O Si Si O Si Si Si O O Si O O O O O Si Si Si O Si Si O O Si Si O Si O O O O O Si Si O O O O O O O O O O O Si O Si O O O Si O O O Si O O O O O O O O Si Si O O O O O Hf Hf Hf O O O Hf O O O O O Hf O Hf O Hf O O O O Hf O O Hf O Hf Hf Hf O O Hf Hf O Hf O O O O O Hf O O O O O Hf Hf Hf O Hf O Hf O O O O O O Hf O O O O O Hf O Hf La O La Rb O O La O O O O La La O O La Rb O", "tags": "111011101000100000101010100111110001000011100110010010100101111001100101112111111212122221212121122212221112112222121112212121122211112222221121111111111111111111", "positions_angstrom": [[2.608, 9.435, 18.045], [8.191, 0.996, 9.103], [1.889, 5.73, 9.476], [2.651, 1.291, 7.117], [0.36, 9.409, 15.405], [0.248, 9.88, 12.196], [5.075, 0.704, 14.652], [8.625, 1.405, 6.008], [5.844, 6.498, 11.526], [2.862, 2.906, 7.048], [1.826, 6.92, 8.401], [10.411, 3.842, 5.958], [4.106, 0.002, 13.458], [6.499, 3.457, 7.281], [7.624, 4.631, 7.325], [4.256, 3.054, 6.126], [7.015, 5.874, 6.502], [8.949, 10.359, 5.585], [4.145, 1.473, 15.775], [7.37, 8.236, 5.46], [0.195, 0.48, 11.039], [3.783, 0.12, 7.155], [2.745, 4.393, 9.841], [3.461, 9.398, 6.124], [6.79, 7.795, 11.573], [7.291, 8.768, 8.666], [8.755, 1.414, 7.651], [7.481, 5.592, 16.535], [7.722, 6.176, 15.033], [7.724, 3.917, 10.183], [5.813, 9.018, 12.11], [4.229, 9.118, 12.523], [2.096, 7.242, 5.255], [6.136, 8.044, 7.776], [7.091, 1.838, 5.522], [2.415, 2.284, 13.064], [9.135, 4.276, 6.871], [0.604, 6.722, 5.742], [6.324, 7.329, 6.312], [3.176, 3.6, 8.506], [0.972, 4.472, 12.994], [0.143, 1.945, 11.884], [7.581, 2.329, 9.773], [7.843, 4.937, 8.889], [9.776, 2.42, 5.376], [7.394, 8.03, 10.074], [1.698, 8.32, 9.253], [1.421, 3.504, 6.541], [3.222, 7.095, 7.578], [8.9, 4.103, 11.226], [3.409, 7.758, 6.099], [8.639, 8.682, 7.707], [5.265, 5.006, 11.736], [4.869, 7.239, 5.591], [3.361, 9.32, 11.155], [10.0, 7.893, 5.477], [8.78, 8.806, 6.058], [1.514, 0.314, 10.052], [7.026, 10.352, 8.914], [6.368, 3.98, 11.138], [1.354, 3.104, 12.206], [4.824, 4.737, 13.264], [1.795, 3.434, 10.677], [5.224, 0.85, 6.93], [3.758, 9.966, 8.616], [7.644, 4.773, 14.183], [3.959, 4.909, 10.764], [0.204, 5.249, 5.121], [0.657, 6.54, 7.359], [2.596, 9.623, 9.752], [5.748, 2.313, 6.409], [9.351, 0.448, 10.105], [6.177, 4.054, 18.098], [1.537, 8.122, 18.043], [7.955, 2.362, 23.873], [3.606, 7.922, 13.397], [0.002, 7.679, 16.306], [4.967, 4.13, 19.731], [7.571, 9.233, 18.564], [4.084, 6.447, 16.149], [6.727, 0.663, 18.294], [2.705, 5.866, 23.867], [5.169, 8.12, 16.181], [10.396, 2.365, 23.816], [9.811, 6.685, 17.896], [7.957, 5.86, 23.868], [2.698, 9.366, 23.87], [10.35, 7.617, 21.859], [9.101, 7.614, 23.446], [3.721, 9.787, 19.178], [6.514, 9.362, 22.346], [1.37, 3.942, 17.947], [9.102, 0.611, 23.448], [3.618, 5.368, 19.044], [7.628, 4.108, 22.056], [6.355, 5.612, 20.131], [1.113, 9.294, 20.295], [3.848, 0.613, 23.446], [5.1, 0.612, 21.861], [7.63, 0.609, 22.06], [2.719, 2.262, 17.098], [5.101, 7.611, 21.859], [3.848, 7.614, 23.443], [3.851, 4.114, 23.448], [0.35, 0.583, 19.758], [6.411, 9.564, 20.216], [6.292, 2.398, 20.214], [1.265, 5.866, 22.34], [10.422, 7.709, 19.64], [3.344, 4.019, 16.274], [6.515, 5.86, 22.345], [7.629, 7.613, 22.058], [5.1, 4.112, 21.863], [10.352, 0.613, 21.86], [5.857, 9.889, 15.23], [10.397, 5.866, 23.813], [2.65, 5.579, 17.368], [7.838, 2.552, 16.56], [3.491, 9.204, 16.693], [2.378, 7.617, 22.052], [2.38, 0.616, 22.054], [6.303, 7.784, 17.781], [6.514, 2.359, 22.346], [7.612, 2.58, 18.507], [1.262, 9.366, 22.341], [1.181, 2.393, 20.256], [5.139, 0.585, 19.713], [10.393, 9.366, 23.815], [1.265, 2.365, 22.343], [2.703, 2.366, 23.872], [1.664, 0.355, 18.076], [1.377, 6.304, 15.83], [0.791, 5.881, 20.115], [9.524, 9.762, 18.955], [5.139, 9.362, 23.813], [9.102, 4.11, 23.443], [5.145, 2.362, 23.82], [5.147, 5.866, 23.819], [7.95, 9.362, 23.879], [2.379, 4.115, 22.056], [4.013, 2.259, 18.808], [0.158, 4.024, 19.596], [10.351, 4.111, 21.858], [7.56, 5.998, 18.549], [8.141, 9.291, 14.211], [9.172, 6.943, 14.946], [2.86, 5.771, 13.965], [10.183, 6.62, 11.283], [1.226, 1.788, 15.864], [8.058, 7.765, 12.516], [1.596, 0.354, 13.948], [6.119, 1.811, 14.08], [9.569, 1.956, 18.827], [8.339, 7.58, 19.581], [8.463, 9.199, 16.613], [5.851, 3.742, 15.683], [9.683, 0.771, 16.53], [8.735, 4.371, 19.038], [6.557, 7.302, 14.83], [8.214, 2.729, 13.017], [10.156, 4.157, 15.681], [9.109, 1.033, 14.274]]}, "structure_after_r2SCAN": {"cell_angstrom": [10.5, 10.5, 29.0], "elements": "Si Si O O O O Si Si O Si Si Si O O Si O O O O O Si Si Si O Si Si O O Si Si O Si O O O O O Si Si O O O O O O O O O O O Si O Si O O O Si O O O Si O O O O O O O O Si Si O O O O O Hf Hf Hf O O O Hf O O O O O Hf O Hf O Hf O O O O Hf O O Hf O Hf Hf Hf O O Hf Hf O Hf O O O O O Hf O O O O O Hf Hf Hf O Hf O Hf O O O O O O Hf O O O O O Hf O Hf La O La Rb O O La O O O O La La O O La Rb O", "tags": "111011101000100000101010100111110001000011100110010010100101111001100101112111111212122221212121122212221112112222121112212121122211112222221121111111111111111111", "positions_angstrom": [[2.642, 9.199, 17.824], [8.223, 0.954, 9.094], [1.902, 5.731, 9.469], [2.651, 1.291, 7.117], [0.397, 9.168, 15.196], [0.265, 9.712, 12.086], [5.139, 0.48, 14.566], [8.625, 1.405, 6.008], [5.792, 6.371, 11.369], [2.862, 2.906, 7.048], [1.826, 6.92, 8.401], [10.411, 3.842, 5.958], [4.161, -0.187, 13.372], [6.499, 3.457, 7.281], [7.624, 4.631, 7.325], [4.256, 3.054, 6.126], [7.015, 5.874, 6.502], [8.949, 10.359, 5.585], [4.188, 1.22, 15.678], [7.37, 8.236, 5.46], [0.194, 0.347, 10.975], [3.783, 0.12, 7.155], [2.667, 4.343, 9.841], [3.461, 9.398, 6.124], [6.801, 7.617, 11.486], [7.291, 8.768, 8.666], [8.755, 1.414, 7.651], [7.528, 5.358, 16.359], [7.773, 5.944, 14.857], [7.723, 3.897, 10.17], [5.87, 8.866, 12.033], [4.287, 8.944, 12.444], [2.096, 7.242, 5.255], [6.136, 8.044, 7.776], [7.091, 1.838, 5.522], [2.448, 2.03, 12.767], [9.135, 4.276, 6.871], [0.604, 6.722, 5.742], [6.324, 7.329, 6.312], [3.176, 3.6, 8.506], [1.004, 4.24, 12.965], [0.069, 1.815, 11.781], [7.688, 2.284, 9.808], [7.843, 4.937, 8.889], [9.776, 2.42, 5.376], [7.418, 7.964, 10.022], [1.676, 8.319, 9.221], [1.421, 3.504, 6.541], [3.222, 7.095, 7.578], [8.855, 4.108, 11.243], [3.409, 7.758, 6.099], [8.639, 8.682, 7.707], [5.245, 4.882, 11.68], [4.869, 7.239, 5.591], [3.386, 9.192, 11.104], [10.0, 7.893, 5.477], [8.78, 8.806, 6.058], [1.549, 0.284, 10.03], [7.026, 10.352, 8.914], [6.284, 3.877, 10.972], [1.326, 2.921, 12.08], [4.917, 4.592, 13.226], [1.611, 3.385, 10.539], [5.224, 0.85, 6.93], [3.758, 9.966, 8.616], [7.679, 4.542, 14.02], [3.814, 4.773, 10.89], [0.204, 5.249, 5.121], [0.657, 6.54, 7.359], [2.61, 9.584, 9.739], [5.748, 2.313, 6.409], [9.372, 0.287, 10.018], [6.217, 3.801, 17.912], [1.542, 7.914, 17.848], [8.001, 2.098, 23.673], [3.683, 7.732, 13.3], [0.035, 7.458, 16.153], [5.009, 3.873, 19.548], [7.618, 8.98, 18.386], [4.16, 6.156, 15.994], [6.779, 0.405, 18.097], [2.751, 5.603, 23.667], [5.204, 7.856, 15.989], [10.443, 2.101, 23.616], [9.852, 6.416, 17.711], [8.003, 5.597, 23.668], [2.744, 9.102, 23.67], [10.397, 7.354, 21.659], [9.148, 7.35, 23.246], [3.778, 9.546, 18.936], [6.561, 9.098, 22.146], [1.433, 3.679, 17.774], [9.148, 0.347, 23.248], [3.67, 5.122, 18.872], [7.674, 3.844, 21.856], [6.405, 5.352, 19.941], [1.16, 9.04, 20.095], [3.895, 0.349, 23.246], [5.147, 0.348, 21.661], [7.676, 0.346, 21.86], [2.75, 2.034, 16.966], [5.148, 7.347, 21.659], [3.895, 7.351, 23.243], [3.897, 3.85, 23.247], [0.399, 0.325, 19.579], [6.454, 9.307, 20.022], [6.344, 2.137, 20.016], [1.311, 5.603, 22.14], [10.467, 7.452, 19.457], [3.381, 3.766, 16.1], [6.561, 5.597, 22.145], [7.675, 7.349, 21.858], [5.147, 3.848, 21.663], [10.398, 0.349, 21.66], [5.933, 9.662, 15.111], [10.444, 5.602, 23.613], [2.695, 5.316, 17.208], [7.905, 2.314, 16.387], [3.495, 8.926, 16.46], [2.425, 7.353, 21.852], [2.426, 0.352, 21.854], [6.341, 7.559, 17.576], [6.56, 2.095, 22.146], [7.661, 2.34, 18.318], [1.308, 9.102, 22.14], [1.225, 2.136, 20.063], [5.201, 0.33, 19.514], [10.439, 9.102, 23.615], [1.312, 2.101, 22.142], [2.75, 2.102, 23.672], [1.708, 0.117, 17.871], [1.432, 6.074, 15.685], [0.841, 5.622, 19.911], [9.552, 9.545, 18.779], [5.186, 9.098, 23.613], [9.148, 3.846, 23.243], [5.192, 2.098, 23.62], [5.194, 5.602, 23.619], [7.996, 9.098, 23.678], [2.426, 3.851, 21.856], [4.048, 2.025, 18.655], [0.189, 3.762, 19.417], [10.398, 3.847, 21.657], [7.613, 5.752, 18.369], [8.222, 9.048, 14.08], [9.233, 6.686, 14.77], [2.872, 5.556, 13.846], [10.271, 6.451, 11.362], [1.272, 1.56, 15.691], [8.073, 7.494, 12.406], [1.68, 0.128, 13.843], [6.144, 1.602, 13.966], [9.624, 1.73, 18.642], [8.39, 7.333, 19.393], [8.584, 8.893, 16.452], [5.86, 3.559, 15.529], [9.732, 0.544, 16.384], [8.775, 4.126, 18.859], [6.608, 7.07, 14.664], [8.214, 2.494, 12.916], [10.172, 3.937, 15.56], [9.125, 0.789, 14.113]]}, "run_times": ["melt and quench of 2 cells with the learned potential PET-MAD, 64 runs (162 atoms): 1,971 to 5,144 s each on 4 vCPUs (AMD EPYC, Intel Xeon).", "r²SCAN relaxation, 126 runs (162 atoms): 99 to 1,410 s each on 16 vCPUs (AMD EPYC, Intel Xeon).", "HSE06 single point, 4 runs (162 atoms): 381 to 1,614 s each on 16 vCPUs (AMD EPYC, Intel Xeon)."]}